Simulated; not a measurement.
{"formula": "Rb2HgO2", "space_group": "I4/mmm", "property": "Bader charges", "method": {"name": "r²SCAN, with Bader's analysis of the density", "program": "our DFT code", "known_error": "In our tests on over 100 crystals, our DFT code's and VASP's mean charges of an element differed by 0.01 e in the median, and by about 0.3 e at most, in perchlorates, where our DFT code's match a calculation with all the electrons."}, "notes": ["A Bader charge is not an oxidation state: in a salt it's usually smaller, and in an alloy it also counts how the atoms share the space.", "Our own script averages the atoms' charges, and gives any maximum of the density on a bond between two like atoms of a non-metal or metalloid to those atoms.", "The values leave out spin–orbit coupling.", "The remaining notes are on the crystal's structure and ground state.", "The gap in r²SCAN is typically 20 to 30% too narrow, by our tests."], "values": {"mean_charges_e": {"Rb": 0.83, "Hg": 0.65, "O": -1.16}, "mean_basin_volumes_Å3": {"Rb": 26.8, "Hg": 32.3, "O": 18.0}}, "structure": {"cell": {"a": 4.135, "c": 14.246}, "sites": [["Rb", "4e", 0, 0, 0.3328], ["Hg", "2a", 0, 0, 0], ["O", "4e", 0, 0, 0.1381]], "relaxed_in": "r²SCAN", "starting_structure": "a measured one from the Crystallography Open Database"}, "ground_state": {"method": "r²SCAN", "program": "our DFT code", "energy_above_hull_meV_per_atom": 0, "magnetic_order": "none"}, "run_times": {"this_property": ["Our DFT code, r²SCAN single point with Bader charges (5 atoms, 400 k-points): 6 s on 4 vCPUs (AMD EPYC)."]}}